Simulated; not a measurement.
{"formula": "Nb2V4Fe3N3", "space_group": "C2/c", "property": "magnetic ground state among collinear orders", "method": {"name": "r²SCAN", "program": "dft", "known_error": "On metals of V to Ni other than oxides and halides in our tests, it told rightly whether a magnet has a net moment or is an antiferromagnet in 82 of 96, made strong magnets' net moments 14% too large on average, and gave moments to 13 of 22 that have no magnetic order. Its competing phases and elements may have used any of our builds. Put on one zero, their energies agreed within 0.13 meV per atom in nine of ten, but about one magnetic run in fifty ended in another state."}, "notes": ["The moments are spins alone, and a site's is that within a sphere whose radius is about 0.4 of its atom's shortest bond.", "A label such as V1 counts that element's sites, in the structure's order.", "Plain r²SCAN's moments in the antiferromagnetic metals that we tested were about right where the measured ones are large, but 1 to 2 μB too high where those are about 2 μB or less. Plain r²SCAN also gives moments, small or large, to many metals that have no magnetic order."], "caution": "Some of these results are doubtful; see the notes after them.", "values": {"magnetic_order": "antiferromagnetic", "kind_of_order_is_decided_in_this_method": true, "net_moment_μB_per_formula_unit": 0.0, "site_moments_μB": {"Nb": [0.07, -0.07], "V1": [0.4, -0.4], "V2": [0.41, -0.41], "Fe1": [2.76, -2.76], "Fe2": [2.71, -2.71]}, "list_of_orders": [{"order": "the ground state's order (spins opposed in none of the Fe2–Fe2 pairs at 2.50 Å, none of the Fe1–Fe2 pairs at 2.51 Å, all at 6.38 Å and all of the Fe2–Fe2 pairs at 6.54 Å)", "energy_meV_per_magnetic_atom": -13.2}, {"order": "parallel spins", "energy_meV_per_magnetic_atom": 0}, {"order": "spins opposed in half of the Fe2–Fe2 pairs at 2.50 Å, 1/4 of the Fe1–Fe2 pairs at 2.51 Å, 3/4 at 6.38 Å and half of the Fe2–Fe2 pairs at 6.54 Å", "energy_meV_per_magnetic_atom": 59}, {"order": "spins opposed in all of the Fe2–Fe2 pairs at 2.50 Å, half of the Fe1–Fe2 pairs at 2.51 Å, half at 6.38 Å and none of the Fe2–Fe2 pairs at 6.54 Å", "energy_meV_per_magnetic_atom": 128}]}, "structure": {"cell": {"a": 8.737, "b": 5.017, "c": 12.907, "beta": 103.09}, "sites": [["Nb", "8f", 0.0407, 0.0833, 0.8756], ["V", "8f", 0.1084, 0.409, 0.0809], ["V", "8f", 0.2275, 0.417, 0.419], ["Fe", "4e", 0, 0.4146, 0.25], ["Fe", "8f", 0.2499, 0.334, 0.7497], ["N", "4c", 0.25, 0.25, 0], ["N", "8f", 0.0799, 0.2401, 0.4999]], "relaxed_in": "r²SCAN", "starting_structure": "a calculated one from the Open Quantum Materials Database"}, "ground_state": {"method": "r²SCAN", "program": "dft", "energy_above_hull_meV_per_atom": 98}, "notes_on_the_results": {"notes": ["By their coarse meshes of k-points, the list's energies can be several meV off.", "Spins are parallel out to 5.04 Å, and opposed in all of the Fe1–Fe2 pairs at 6.34 Å and in all of the Fe2–Fe2 pairs at 6.51 Å. The spins form alternating (001) layers, 6.3 Å apart. The pairs that N bridges at over 140° are V–N–V at 3.87 Å (178°) and 3.92 Å (180°), all opposed.", "This is the lowest state found from 21 collinear starts. The list's distances and energies, per Fe, are from rougher runs with fewer k-points, on the structure relaxed from parallel spins. With the two compared states relaxed and with the full k-points, this state lies 18.8 meV per Fe below parallel spins. The list leaves out further states, from +61 up."]}}